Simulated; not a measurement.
{"formula": "Ti3Mn4Ge4", "space_group": "Immm", "property": "magnetic ground state among collinear orders", "method": {"name": "r²SCAN", "program": "dft", "known_error": "On metals of V to Ni other than oxides and halides in our tests, it told rightly whether a magnet has a net moment or is an antiferromagnet in 82 of 96, made strong magnets' net moments 14% too large on average, and gave moments to 13 of 22 that have no magnetic order. Its competing phases and elements may have used any of our builds. Put on one zero, their energies agreed within 0.13 meV per atom in nine of ten, but about one magnetic run in fifty ended in another state."}, "notes": ["The moments are spins alone, and a site's is that within a sphere whose radius is about 0.4 of its atom's shortest bond.", "A label such as Ti1 counts that element's sites, in the structure's order.", "The polarisation is averaged over about 0.1 eV.", "Moments that are too large can reverse the polarisation's sign, as they do in iron.", "In our tests r²SCAN made most magnetic metals' net moments too large, a few by over half. A weak moment can be several times too large, and even a large one may not be real."], "caution": "Some of these results are doubtful; see the notes after them.", "structure": {"cell": {"a": 3.646, "b": 6.996, "c": 13.075}, "sites": [["Ti", "2a", 0, 0, 0], ["Ti", "4j", 0.5, 0, 0.3809], ["Mn", "8l", 0, 0.3, 0.3259], ["Ge", "4h", 0, 0.1948, 0.5], ["Ge", "4i", 0, 0, 0.2266]], "relaxed_in": "r²SCAN", "starting_structure": "a calculated one from the Alexandria database"}, "values": {"magnetic_order": "ferrimagnetic", "kind_of_order_is_decided_in_this_method": false, "net_moment_μB_per_formula_unit": 9.32, "magnetisation_T": 0.65, "site_moments_μB": {"Ti1": -0.77, "Ti2": -0.61, "Mn": 2.91, "Ge2": -0.1}, "spin_polarisation_at_fermi_level_percent": 6, "list_of_orders": [{"order": "parallel spins on Mn with Ti1 and Ti2 opposed", "energy_meV_per_magnetic_atom": 0}, {"order": "spins opposed in 2/3 of the Mn–Mn pairs at 2.79 Å and none at 4.55 Å", "energy_meV_per_magnetic_atom": 21}, {"order": "spins opposed in 1/3 of the Mn–Mn pairs at 2.79 Å and none at 4.55 Å", "energy_meV_per_magnetic_atom": 27}, {"order": "spins opposed in none of the Mn–Mn pairs at 2.79 Å and all at 4.55 Å", "energy_meV_per_magnetic_atom": 31}, {"order": "spins opposed in all of the Mn–Mn pairs at 2.79 Å and all at 4.55 Å", "energy_meV_per_magnetic_atom": 95}]}, "ground_state": {"method": "r²SCAN", "program": "dft", "energy_above_hull_meV_per_atom": 128}, "notes_on_the_results": {"notes": ["By their coarse meshes of k-points, the list's energies can be several meV off.", "The magnetic order is undecided, since the lowest states are too close to rank with confidence. One of them has opposed spins and no net moment, and the values are for another.", "This is the lowest state found from 20 collinear starts. The list's distances and energies, per Mn, are from rougher runs with fewer k-points, on the structure relaxed from parallel spins. With the two compared states relaxed and with the full k-points, the best other state whose large spins aren't parallel lies 2.3 meV per Mn higher. The list leaves out further states, from +53 up.", "The best other state, which lay at +21 meV per Mn in the rougher runs, has relaxed into a structure that differs from the ground state's by a strain of up to 3.1% and shifts of up to 0.04 Å. A start with parallel spins that is relaxed from there reaches no clearly lower form."]}}